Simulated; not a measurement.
{"formula": "Ag2BeGeS4", "space_group": "I-4", "property": "point defect", "of": {"defect": "Al on Ge's site"}, "method": {"name": "r²SCAN supercell at one k-point, searched from several starting structures in PBEsol, corrected for its size, and set against HSE06's band edges", "program": "VASP 6.6.1, with our DFT code for the band edges and the permittivity, and pydefect 0.10.1 for the correction", "known_error": "Twenty-four acceptors' levels were 0.26 eV from measured ones on average, and mostly too deep; formation energies were 0.5 eV off for Schottky and Frenkel pairs, nearly all in halides, and a like calculation of neutral oxygen vacancies was 0.8 eV off."}, "notes": ["Charges from +3 to −1 were calculated, in a supercell of 48 atoms whose images lie 10.2 Å apart. There, at one mean-value k-point, away from Γ, VASP relaxed 13 defect structures with PBEsol, and then, with r²SCAN, the best at each charge that the defect held. A relaxation stops, often at its first step in the second functional, once it is predicted to gain under 4 meV more in the first or 8 meV in the second, and that gain is counted. One that runs out of steps may have up to 50 meV left. The size correction (after Kumagai and Oba) uses a static permittivity of 8.9 to 9.1 by axis.", "The remaining notes are on the crystal's structure and ground state.", "r²SCAN puts Cu's and Ag's filled d levels too high, so such a compound's gap is typically 0.6 to 1.1 eV too narrow, and can close."], "caution": "Some of these results are doubtful; see the notes after them.", "values": {"host_band_gap_eV": 2.66, "stable_charges": [0, -1], "transition_levels": [{"charges": "0/-1", "above_valence_band_eV": 0.19, "below_conduction_band_eV": 2.47, "kind": "probably a shallow acceptor"}], "formation_energy_with_fermi_level_at_valence_band_top_eV": {"+1": 1.39, "0": 1.21, "-1": 1.4}, "formation_energy_with_fermi_level_in_mid_gap_eV": 0.07, "growth_for_these_energies": {"favours_the_defect": "most", "chemical_potentials_from_elements_at_0_K_eV": {"Al": -3.39, "Ge": -1.31}, "in_equilibrium_with": ["elemental S", "solid BeS from the Materials Project", "solid AgAlS₂ from the Materials Project", "solid Ag₈GeS₆ from the Materials Project"]}, "unpaired_electrons": {"0": 1, "-1": 0}}, "structure": {"cell": {"a": 5.67, "c": 9.837}, "sites": [["Ag", "2a", 0, 0, 0], ["Ag", "2c", 0, 0.5, 0.25], ["Be", "2b", 0, 0, 0.5], ["Ge", "2d", 0, 0.5, 0.75], ["S", "8g", 0.194, 0.2426, 0.6193]], "relaxed_in": "r²SCAN", "starting_structure": "a calculated one, made by putting other elements into a structure from the Materials Project or the Crystallography Open Database and relaxing it with the learned potential PET-OMat"}, "ground_state": {"method": "r²SCAN", "program": "our DFT code", "energy_above_hull_meV_per_atom": 0, "magnetic_order": "none"}, "notes_on_the_results": {"notes": ["Aligned by the mean electrostatic potential, HSE06's valence-band top lies 0.50 eV below r²SCAN's, and its conduction-band bottom 0.20 eV above r²SCAN's, whose gap is 1.96 eV with the supercell's settings. Unless it is said below, a deep level stays put while those edges move, so its depth changes by that edge's shift.", "No positive state was found to be stable in the gap (though the crossing (+1/0) lies only 0.18 eV inside the valence band). At a charge of 0 the hole has a wide orbital made of the band's own states, so that hole's energy is counted from the valence-band top, and moves with it from r²SCAN to HSE06.", "At a charge of −1, it has 4 S at 2.24 Å, where Ge had 4 S at 2.23 Å. At a charge of 0, with one unpaired electron, it has 4 S at 2.24 Å, where Ge had 4 S at 2.23 Å.", "At a charge of +1 it or the atoms near it can rearrange, but the best such structure that was found misses being stable by 0.18 eV where it comes nearest: it has 4 S at 2.17 to 2.33 Å, where Ge had 4 S at 2.23 Å, and lies 0.4 Å off the site, and one S atom has moved 1.1 Å off its site.", "The following capture's numbers are only for information, and aren't settled, since a carrier has a wide orbital, which so small a cell confines. At a charge of 0 the defect can capture an electron from the conduction-band bottom, which frees 2.47 eV. The atoms then move, by 0.8 amu^½ Å in mass-weighted distance, and give 0.08 eV to phonons, so the emission peaks at 2.38 eV. Of that relaxation, 0.07 eV is the correction for the cell's size, mostly for the ions' polarisation beyond it. The motion and its forces are only those within the cell. They relax too little within the cell for the phonons' energy to be told from noise, but by a classical estimate the band is 0.16 eV wide at half its height at 300 K. As it came, that energy is 43 meV, for a Huang–Rhys factor of 1.9, which is only for information. The two states' parabolas cross 16.9 eV up, which is the classical barrier to capture without light. Any error in HSE06's gap passes into these energies.", "With the Fermi level at the valence-band top, the formation energy is 2.63 eV at a charge of +3 and 1.84 eV at +2. By these runs those charges are never stable, and in a larger cell the defect may not keep them.", "With the Fermi level less than 1.26 eV below the conduction-band bottom its energy is below zero, so it would form until it had pushed the Fermi level back.", "The level (0/−1) is probably shallow, since nearly all of its depth is the correction for the cell's size. Only the nearest neighbours are listed, so longer bonds may be left out. HSE06 often makes so wide a gap too narrow, by a few tenths of an eV or, in the widest, by over 2 eV, so levels may lie further from one edge or both than is given, and one just inside the true gap may be missed. The edges' error also passes into the formation energies of charged states, and of those with a shallow or localised carrier."]}, "run_times": {"this_property": ["Our DFT code, r²SCAN single point (8 atoms, 4×4×4 k-mesh): 5 s on 4 vCPUs (AMD EPYC).", "Our DFT code, HSE06 single point with band energies (8 atoms, 4×4×4 k-mesh, bands at 2 k-points): 28 s on 16 vCPUs (AMD EPYC).", "Our DFT code, r²SCAN single point with band energies (8 atoms, 5×5×5 k-mesh, bands at 4 k-points): 7 s on 4 vCPUs (AMD EPYC).", "Our DFT code, r²SCAN DFPT Γ-point phonons, permittivity and Born charges with their ground state (8 atoms, 5×5×5 k-mesh, further k-points of its own for the field's response): 27 s on 16 vCPUs (AMD EPYC).", "pydefect, finite-size charge corrections, 17 runs: 2 to 3 s each on 4 vCPUs (AMD EPYC), summing to 39 s.", "Its runs, timed or not, include those on the perfect crystal, and any on an element, but not those behind its hull of competing phases."]}}